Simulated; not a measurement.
{"formula": "NiRh2Sn6", "space_group": "P2_1/c", "property": "relaxed structure and formation energy", "method": {"name": "r²SCAN", "program": "dft", "known_error": "On alloys and other crystals with few anions or none in our tests, it missed measured formation enthalpies by 0.05 eV per atom and volumes by 1.5% on average. Its competing phases and elements may have used any of our builds. Put on one zero, their energies agreed within 0.13 meV per atom in nine of ten, but about one magnetic run in fifty ended in another state."}, "notes": ["A learned potential took the relaxation's first steps, and DFT finished it. No distortion of lower symmetry was looked for, except any that an order of spins or orbitals brings, so the crystal may be unstable against one.", "The values with spin–orbit coupling rest on a further run, with no atom moved. All the others leave it out.", "The hull is built from a list of measured and predicted phases of these elements, in the same method. Most of those were relaxed by a learned potential and then loosely by DFT, which in a few left the potential's cell as it was.", "In our tests the cohesive energies of 22 transition metals missed by 0.4 eV per atom on average, and a compound carries its elements' errors in proportion.", "The states at the Fermi level are averaged over about 0.1 eV.", "A label such as Sn1 counts that element's sites, in the structure's order.", "The formation energy is relative to ferromagnetic fcc Ni, fcc Rh and grey Sn.", "Our list of phases has no other structure of this formula, so none was compared.", "r²SCAN puts grey tin, the reference for Sn, about 0.1 eV per atom too far below white tin, the metal (against the real difference in Mehl et al., arXiv:2010.07168). So a metal's formation energy can be about 0.1 eV too high for each Sn atom, as our fit to measured intermetallics also finds, with a wide scatter. That changes its energy above the hull only where elemental Sn is a competing phase."], "values": {"formation_energy_eV_per_atom": -0.208, "energy_above_hull_meV_per_atom": 111, "cohesive_energy_eV_per_atom": 4.11, "band_gap_eV": 0.0, "states_at_fermi_level_per_eV_per_atom": 0.36, "unenhanced_sommerfeld_coefficient_mJ_per_K2_per_mol_of_atoms": 0.86, "density_g_per_cm3": 8.86, "volume_Å3_per_atom": 20.35, "magnetic_order": "none", "formation_energy_with_spin_orbit_eV_per_atom": -0.204, "band_gap_with_spin_orbit_eV": 0.0, "states_at_fermi_level_with_spin_orbit_per_eV_per_atom": 0.36, "dimensions_of_bonding": 3, "is_polar": false, "nearest_neighbours_Å": {"Ni–Sn": 2.53, "Rh–Sn": 2.64}, "neighbours": {"Ni": "6 Sn (4 at 2.53 and 2 at 2.61 Å) and 2 Rh at 2.96 Å", "Rh": "8 Sn at 2.64 to 3.01 Å and 1 Ni at 2.96 Å", "Sn1": "1 Ni at 2.53 Å, 3 Rh (1 at 2.76, 1 at 2.80 and 1 at 2.82 Å) and 3 Sn (2 at 3.04 and 1 at 3.23 Å)", "Sn2": "1 Ni at 2.61 Å, 3 Rh (1 at 2.84, 1 at 2.92 and 1 at 3.01 Å) and 5 Sn at 3.04 to 3.38 Å", "Sn3": "1 Ni at 2.53 Å, 2 Rh at 2.64 and 2.70 Å and 5 Sn at 3.04 to 3.38 Å"}, "lowest_mixture_of_other_formulas": [{"formula": "NiRhSn4", "space_group": "P4/mmm", "share_of_atoms": 0.667, "formation_energy_eV_per_atom": -0.276, "structure_is_from": "Alexandria"}, {"formula": "RhSn2", "space_group": "Fm-3m", "share_of_atoms": 0.333, "formation_energy_eV_per_atom": -0.407, "structure_is_by_analogy": true}], "energy_above_that_mixture_meV_per_atom": 111}, "structure": {"cell": {"a": 6.736, "b": 6.569, "c": 10.343, "beta": 126.85}, "sites": [["Ni", "2a", 0, 0, 0], ["Rh", "4e", 0.2236, 0.1667, 0.7408], ["Sn", "4e", 0.0843, 0.1619, 0.4236], ["Sn", "4e", 0.2937, 0.6622, 0.4426], ["Sn", "4e", 0.4119, 0.5333, 0.7752]], "relaxed_in": "r²SCAN", "before_relaxation": {"source": "a calculated one from the Alexandria database", "space_group": "P2_1/c", "cell": {"a": 6.763, "b": 6.666, "c": 10.437, "beta": 126.46}, "sites": [["Ni", "2a", 0, 0, 0], ["Rh", "4e", 0.2201, 0.165, 0.74], ["Sn", "4e", 0.0833, 0.1621, 0.4232], ["Sn", "4e", 0.295, 0.6654, 0.4424], ["Sn", "4e", 0.4139, 0.5287, 0.7746]]}}, "notes_on_the_results": {"notes": ["No lower state came from starting with parallel or opposed spins."]}, "run_times": {"relaxation_and_ground_state": ["The learned potential PET-OMat, first guess at the structure, which DFT may not use (18 atoms): 13 s on 4 vCPUs (AMD EPYC).", "r²SCAN single point (18 atoms, 30 k-points, spin-polarised): 48 s on 4 vCPUs (Intel Xeon).", "r²SCAN single point, 12 runs: from 8 s (18 atoms, 96 k-points, light settings) to 92 s (36 atoms, 48 k-points, spin-polarised, light settings) on 16 vCPUs (Intel Xeon), summing to 7.9 min.", "r²SCAN relaxation (18 atoms, 120 k-points, 8 steps): 1.9 min on 16 vCPUs (Intel Xeon).", "r²SCAN single point with band energies (18 atoms, 120 k-points, bands at 204 k-points): 41 s on 16 vCPUs (Intel Xeon).", "r²SCAN single point with density of states (18 atoms, 54 k-points, 432-point k-mesh for the density of states): 26 s on 16 vCPUs (Intel Xeon).", "r²SCAN+SOC single point with density of states (18 atoms, 54 k-points, 432-point k-mesh for the density of states): 2.2 min on 16 vCPUs (Intel Xeon).", "Together these used 3.5 vCPU-hours."]}}